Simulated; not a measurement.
{"formula": "Sr2Ni2In", "space_group": "C2/c", "property": "electric field gradients and quadrupole couplings", "method": {"name": "r²SCAN", "program": "our DFT code", "known_error": "In our tests on 74 crystals, 83 quadrupole couplings of various elements lay typically 10% from the measured ones, and within 25% four times in five, though small ones can be far off."}, "notes": ["The gradients are for atoms at rest. Vzz is the tensor's principal value of largest size. A coupling is the size of eQVzz/h, for the isotope's tabulated quadrupole moment Q (Stone, IAEA, INDC(NDS)-0833, 2021).", "Spin–orbit coupling is left out, which can move the gradients at and beside In. In our tests it moved some heavy elements' by next to nothing, and Bi's in Bi₂Se₃ by over half.", "The gradient at Ni is less sure than the known error says. In our repeats of gradients over 0.3 × 10²¹ V/m² that passed our other checks, our DFT code's and VASP's sizes differed by over a quarter at 17 of 48 sites of Ni and 12 of 44 of Ir, against 4% of all others."], "caution": "Some of these results are doubtful; see the notes after them.", "values": {"sites": {"Sr": {"Vzz_1e21_V_per_m2": 6.21, "asymmetry": 0.79, "isotope": "87Sr", "quadrupole_coupling_size_MHz": 45.8, "highest_NQR_line_MHz": 7.23}, "Ni": {"Vzz_1e21_V_per_m2": 0.65, "asymmetry": 0.6, "isotope": "61Ni", "quadrupole_coupling_size_MHz": 2.56, "highest_NQR_line_MHz": 1.35}, "In": {"Vzz_1e21_V_per_m2": -4.19, "asymmetry": 0.08, "Vzz_axis": "towards a neighbouring Ni", "isotope": "115In", "quadrupole_coupling_size_MHz": 78.3, "highest_NQR_line_MHz": 13.0}}}, "structure": {"cell": {"a": 10.035, "b": 6.022, "c": 8.013, "beta": 102.5}, "sites": [["Sr", "8f", 0.1473, 0.1368, 0.1452], ["Ni", "8f", 0.146, 0.351, 0.5035], ["In", "4e", 0, 0.6145, 0.25]], "relaxed_in": "r²SCAN", "starting_structure": "a calculated one, made by putting other elements into a structure from the Materials Project or the Crystallography Open Database and relaxing it with the learned potential PET-OMat"}, "ground_state": {"method": "r²SCAN", "program": "our DFT code", "energy_above_hull_meV_per_atom": 93, "magnetic_order": "none"}, "notes_on_the_results": {"notes": ["By Löwdin's projections, In's p orbital along the axis of Vzz holds 0.82 electrons, and the two across it 0.82 each on average. These counts move charge from anions to cations, so they compare only between sites with like neighbours, and to about 0.03 electron. In our tests an imbalance of under 0.2 electron followed the gradient poorly.", "At Sr and Ni, a coarser mesh of k-points may change the gradient by up to a quarter, or by 0.04 × 10²¹ V/m² where it is small."]}, "run_times": {"this_property": ["Our DFT code, r²SCAN single point with electric field gradients, 2 runs (10 atoms): 31 s (784 k-points) and 44 s (1,764 k-points) on 16 vCPUs (AMD EPYC).", "Our DFT code, r²SCAN single point (10 atoms, 384 k-points): 23 s on 16 vCPUs (AMD EPYC).", "Together these used 26 vCPU-minutes."]}}